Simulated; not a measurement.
{"formula": "SrIn", "space_group": "Pmma", "property": "plasma frequency and Fermi velocity", "method": {"name": "r²SCAN", "program": "The DFT code and BoltzTraP2 26.3.1", "known_error": "In our tests on 28 metals, its plasma frequencies missed the measured ones by 13% in the median and were mostly too high, most of all in the magnets Fe and FeSn, at 1.7 and 2.6 times the measured."}, "notes": ["BoltzTraP2 interpolated the bands from 666 irreducible k-points. The sums over the Fermi surface are at 300 K, without spin–orbit coupling. The plasma frequency is Drude's, unscreened. All electrons are taken to have one mean free path λ, which isn't calculated. Correlations that make electrons heavier are left out."], "caution": "The crystal's structure or ground state is in some doubt; see the notes after the results.", "structure": {"cell": {"a": 5.525, "b": 4.097, "c": 5.836}, "sites": [["Sr", "2e", 0.25, 0, 0.2161], ["In", "2f", 0.25, 0.5, 0.689]], "relaxed_in": "r²SCAN", "starting_structure": "a calculated one from the Alexandria database"}, "values": {"plasma_frequency_eV": 4.22, "rms_fermi_velocity_1e5_m_per_s": 7.13, "resistivity_times_mean_free_path_1e-16_ohm_m2": 20.8, "lowest_plasma_frequency_eV": 2.99, "highest_plasma_frequency_eV": 5.79, "resistivity_times_mean_free_path_along_best_axis_1e-16_ohm_m2": 12.1, "resistivity_times_mean_free_path_along_worst_axis_1e-16_ohm_m2": 37.1}, "ground_state": {"method": "r²SCAN", "program": "dft", "energy_above_hull_meV_per_atom": 21, "magnetic_order": "none"}, "notes_on_the_results": {"notes": ["The plasma frequency is 5.79 eV along b, 3.34 along a and 2.99 along c, with a root mean square of 4.22. On their own k-mesh, these sums have 0.44 states per eV and atom at the Fermi level.", "The resistivity times λ is 12.1 × 10⁻¹⁶ Ω m² along b, 29.1 along a and 37.1 along c, with a harmonic mean of 20.8.", "The remaining notes are on the crystal's structure and ground state.", "The crystal lies 21 meV per atom above another structure of this formula, one from the Materials Project in space group Fdd2."]}, "run_times": {"this_property": ["r²SCAN single point with band energies, 4 runs (4 atoms, 350 k-points): from 11 s (bands at 112 k-points) to 20 s (bands at 320 k-points) on 4 vCPUs (Intel Xeon), summing to 58 s.", "r²SCAN single point with band energies (4 atoms, 350 k-points, bands at 666 k-points): 9 s on 16 vCPUs (Intel Xeon).", "BoltzTraP2, band interpolation and Boltzmann transport, 3 runs (4 atoms): from 7 s (4 bands, 112 irreducible k-points) to 9 s (5 bands, 666 irreducible k-points) on 4 vCPUs (Intel Xeon), summing to 23 s.", "Together these used 7.8 vCPU-minutes."]}}